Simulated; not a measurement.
{"material": "amorphous As₂₇Sb₅Se₃₅.₄S₃₂.₆", "family": "chalcogenide glasses", "design": {"Ge": 0, "As": 27, "Sb": 5, "Si": 0, "Ga": 0, "chalcogens": {"Se": 52, "S": 48}}, "nominal_atomic_percent": {"As": 27, "Sb": 5, "Se": 35.36, "S": 32.64}, "method": "One small cell of this glass, which a learned potential quenched from the melt. r²SCAN-D3 in the DFT code relaxed the atoms without spin, in a cell whose volume the potential had set, and HSE06 was run on the result. A gap lies between a cell's highest filled and lowest empty levels at Γ. The gap without tail states leaves about four orbitals per hundred atoms out of each band. The formation energy is from the elements' crystals, with no correction. The quench is many orders of magnitude faster than any real melt's, and the glass has no hydrogen or pores, so a deposited film may be denser or lighter. This composition may crystallise or unmix when it is really melted. In tests r²SCAN-D3 lowered the potential's resting cells by 20 to 75 meV/atom, so the potential's structures are approximate. No glass with Sb and without Ge was compared with measurements. In such selenides this potential has given Sb four Se at 2.72 Å, where measured Ge–Ga–Sb–Se glasses have three at 2.58 Å, so this network may be its artefact.", "check_against_measurements": "None of these values has been checked against measurements.", "atoms_in_the_cell": {"As": 22, "S": 26, "Sb": 4, "Se": 29}, "shows_crystalline_order": false, "formation_energy_ev_per_atom": -0.017, "r2scan_gap_ev": 0.853, "r2scan_gap_without_tail_states_ev": 1.632, "hse06_gap_ev": 1.305, "hse06_gap_without_tail_states_ev": 2.196, "relaxation": {"converged": true, "steps": 17, "energy_change_ev": -1.955, "largest_force_left_ev_per_angstrom": 0.044}, "structure_from_the_learned_potential": {"cubic_cell_side_angstrom": 13.273, "positions_angstrom": {"As": [[11.139, 9.406, 7.609], [8.136, 3.69, 3.865], [1.445, 7.794, 9.536], [4.256, 11.495, 8.187], [12.754, 7.331, 1.284], [12.756, 11.324, 0.407], [4.391, 1.566, 2.97], [1.804, 10.846, 7.672], [3.139, 11.321, 1.039], [11.417, 3.981, 4.274], [0.555, 11.609, 4.792], [4.375, 4.84, 7.87], [8.018, 9.413, 8.409], [8.313, 11.634, 5.589], [6.627, 6.841, 3.694], [5.847, 0.869, 9.877], [12.817, 1.09, 12.01], [4.58, 0.742, 12.785], [5.565, 9.437, 1.67], [9.696, 13.089, 0.799], [4.955, 7.507, 10.248], [3.102, 4.298, 4.495]], "S": [[4.775, 7.494, 2.552], [9.184, 8.856, 6.526], [8.779, 11.533, 2.149], [11.67, 10.781, 4.745], [2.385, 0.913, 2.04], [12.261, 3.848, 7.447], [4.091, 9.586, 13.197], [12.026, 7.344, 7.144], [7.473, 0.397, 4.909], [2.214, 5.26, 7.361], [5.911, 1.15, 1.287], [6.991, 7.53, 12.889], [0.65, 4.118, 10.501], [4.04, 3.744, 2.479], [12.098, 7.441, 3.499], [0.593, 6.582, 4.025], [4.425, 10.974, 2.888], [7.974, 9.302, 12.654], [0.845, 12.519, 12.309], [2.437, 2.197, 5.258], [4.582, 12.019, 6.005], [5.284, 2.434, 11.407], [3.882, 5.594, 10.843], [9.631, 2.306, 12.015], [1.397, 6.445, 2.098], [11.896, 2.493, 5.953]], "Sb": [[1.231, 3.16, 8.243], [10.532, 4.087, 10.602], [9.701, 0.54, 10.31], [9.521, 9.318, 1.35]], "Se": [[5.713, 0.667, 6.199], [5.111, 7.145, 7.881], [12.63, 6.591, 9.115], [5.215, 4.305, 5.652], [1.0, 1.647, 3.628], [0.576, 12.749, 6.956], [10.042, 9.192, 9.732], [10.047, 2.518, 2.944], [3.618, 0.359, 9.054], [1.473, 2.538, 11.8], [11.953, 13.154, 1.778], [7.922, 8.874, 3.406], [0.577, 10.028, 9.579], [10.092, 11.75, 12.119], [11.814, 5.195, 0.605], [7.706, 5.318, 2.118], [8.653, 2.071, 8.171], [1.105, 10.277, 1.912], [2.8, 6.234, 12.703], [9.506, 5.057, 5.308], [6.034, 12.462, 11.606], [10.112, 5.945, 12.413], [1.193, 7.766, 11.94], [1.559, 9.585, 5.655], [12.237, 0.745, 9.689], [8.332, 4.157, 9.173], [10.57, 12.547, 5.467], [7.14, 6.582, 10.879], [7.98, 11.802, 8.004]]}}, "structure_relaxed_by_dft": {"cubic_cell_side_angstrom": 13.273, "positions_angstrom": {"As": [[11.004, 9.346, 7.658], [8.162, 3.445, 3.616], [1.49, 8.141, 9.551], [4.015, 11.309, 8.216], [12.613, 7.291, 1.239], [12.66, 11.254, 0.452], [4.417, 1.687, 2.867], [1.61, 11.017, 7.453], [3.173, 11.269, 1.177], [11.395, 4.06, 4.397], [0.321, 11.495, 4.462], [4.602, 4.564, 7.805], [8.086, 9.242, 8.832], [8.208, 11.403, 5.844], [7.177, 6.741, 3.659], [5.763, 0.82, 9.746], [12.687, 0.917, 11.963], [4.612, 0.734, 12.625], [5.705, 9.482, 1.964], [9.708, 13.177, 1.013], [5.209, 7.408, 10.189], [3.247, 4.512, 4.375]], "S": [[5.124, 7.583, 3.051], [8.948, 8.52, 6.89], [8.64, 11.558, 2.145], [11.506, 10.559, 4.721], [2.45, 0.774, 2.067], [12.358, 3.907, 7.363], [4.232, 9.518, 0.233], [12.225, 7.418, 7.26], [7.461, 0.193, 5.197], [2.442, 5.069, 7.382], [5.835, 1.144, 1.188], [6.829, 7.65, 13.047], [0.809, 3.968, 10.534], [4.038, 3.862, 2.36], [12.1, 7.474, 3.538], [0.816, 6.916, 3.934], [4.411, 11.061, 3.024], [7.842, 9.366, 12.538], [0.771, 12.396, 12.299], [2.356, 2.483, 5.085], [4.466, 11.89, 6.05], [5.124, 2.453, 11.166], [3.479, 5.95, 10.54], [9.453, 2.537, 11.947], [1.151, 6.116, 2.014], [11.856, 2.459, 5.965]], "Sb": [[1.207, 3.054, 8.28], [10.519, 4.302, 10.584], [9.438, 0.825, 10.227], [9.614, 9.63, 1.0]], "Se": [[5.537, 0.542, 6.246], [5.462, 6.825, 7.878], [12.783, 6.731, 9.244], [5.357, 4.206, 5.532], [1.041, 1.903, 3.455], [0.528, 12.902, 6.699], [10.23, 8.99, 9.926], [10.307, 2.586, 2.833], [3.418, 0.098, 9.205], [1.47, 2.221, 11.699], [12.022, 13.032, 1.932], [8.742, 8.494, 3.299], [0.295, 10.255, 9.313], [10.107, 11.874, 12.343], [11.681, 5.218, 0.557], [7.693, 5.125, 1.939], [8.661, 2.462, 8.202], [1.092, 10.171, 1.962], [2.775, 6.506, 12.516], [9.262, 4.83, 5.277], [6.272, 12.59, 11.588], [9.985, 6.083, 12.414], [1.423, 8.443, 11.915], [1.587, 9.648, 5.502], [12.041, 0.774, 9.643], [8.436, 4.646, 9.07], [10.399, 12.376, 5.458], [6.998, 6.221, 11.342], [7.911, 11.653, 8.256]]}}, "run_times": ["a learned potential's quench at 0.5 K/ps in LAMMPS, 4 melts to a run, 4 runs (399 to 401 atoms): 5,287 to 5,487 s each on 4 vCPUs (AMD EPYC).", "a learned potential's quench of 6 small cells in LAMMPS (80 atoms): 300 s on 4 vCPUs (AMD EPYC).", "r²SCAN-D3 relaxation, 6 runs (80 to 82 atoms): 97 to 842 s each on 16 vCPUs (AMD EPYC, Intel Xeon).", "r²SCAN-D3 single point, 6 runs (80 to 82 atoms): 7 to 30 s each on 16 vCPUs (AMD EPYC, Intel Xeon).", "HSE06 single point, 6 runs (80 to 82 atoms): 26 to 58 s each on 16 vCPUs (AMD EPYC, Intel Xeon)."]}